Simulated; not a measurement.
{"material": "amorphous Si₀.₇Ho₀.₃O₁.₈₅ on GaN", "family": "amorphous insulators on GaN and silicon carbide", "design": {"channel": "GaN", "host": "Si", "guest": "Ho", "share": 0.3, "nitrogen": 0}, "what": "one periodic stack of amorphous Si₀.₇Ho₀.₃O₁.₈₅ and GaN(0001), with two interfaces", "formula": "Ga120Ho12H18N120O83Si28", "method": "Quenched from the melt with the learned potential PET-MAD, and partly relaxed in r²SCAN (our DFT code) with the channel's inner planes held. The barriers use this stack's line-up, HSE06 edges for the channel, and dielectric-dependent PBE0 edges for the vibrating glass. The channel is two mirrored halves, whose backs are capped with hydrogen and face each other across a gap.", "check_against_measurements": {"summary": "Barriers for holes were compared with 18 photoemission values from three groups, mostly of simple oxides on GaN. A change of insulator within one group's values was 0.63 eV off, against 1.03 eV for predicting no change, but among the metal oxides alone it was hardly better than predicting no change. Barriers for electrons failed the same check (1.6 eV off, no better than no change), and oxynitrides, the interface's own dipole and the other properties are unchecked.", "properties": {"barrier for holes": {"bar": "missed, with an error in a change of 0.63 eV, where 0.5 was allowed and predicting no change gives 1.03", "least_change_taken_as_resolved": "0.65 eV"}}, "failed": {"barrier for electrons": "an error in a change of 1.63 eV, against a bar of 0.50 and 1.60 for predicting no change"}}, "known_limit": "Against 12 measured cases on GaN and SiC, ten of this method's conduction edges were within about 0.8 eV, as often high as low. MgO's was about 3 eV too low, and that of an oxide of Al and Ti 1.5 eV too high. So a change in the barrier for electrons between insulators was no better than predicting none. Where our DFT code holds a lanthanide's 4f shell in the core, it uses pslibrary's PAW files with an added f projector. That projector was set by agreement with VASP, so a repeat in VASP isn't wholly independent.", "caveats": ["The learned potential treated Ho as Y. DFT has Ho with its 4f shell in the core, so the edges leave out any 4f levels.", "By our own rule, a cell is partly crystallised if its cations' strongest Bragg peak is over half a perfect crystal's. Glassy ones have 0.15 to 0.4 of it, and some lie between.", "The hybrid's gaps of these glasses can miss those of real films by about 2 eV either way. Silica's is 9.9 eV against a measured 8.9 (Afanas'ev and Stesmans, 2000), and MgO's barriers on GaN are 2.3 eV for holes and 0.1 for electrons, against a measured 1.2 and 2.8 (Supardan and colleagues, 2019)."], "against_photoemission": "This very pair wasn't compared. In the check's SiO₂ on GaN, the barrier for holes is within 0.1 eV of the median of 2 series of measurements (whose values span 1.2 eV). This design may miss by another amount.", "quench_ps": 13.8, "partly_crystallised": false, "strongest_bragg_peak_of_the_cations": 0.194, "barriers_ev": {"electrons": 3.484, "holes": 1.388}, "r2scan_gap_at_one_k_point_ev": 1.276, "largest_force_left_ev_angstrom": 0.069, "structure_from_learned_potential": {"lattice_angstrom": [[9.567, 5.524, 0.0], [-9.567, 5.524, 0.0], [0.0, 0.0, 46.25]], "sites_fractional": [["Ga", 0.9999, 0.5001, 0.6006], ["Ga", 0.1617, 0.8334, 0.6071], ["Ga", 0.993, 0.9983, 0.6116], ["Ga", 0.1722, 0.3319, 0.6086], ["Ga", 0.3373, 0.6706, 0.6071], ["Ga", 0.3298, 0.1652, 0.6066], ["Ga", 0.5005, 0.5004, 0.6022], ["Ga", 0.6816, 0.8391, 0.6075], ["Ga", 0.4997, 0.0008, 0.6085], ["Ga", 0.6621, 0.332, 0.6077], ["Ga", 0.8275, 0.6651, 0.6099], ["Ga", 0.8298, 0.164, 0.6036], ["N", 0.168, 0.6675, 0.5928], ["N", 0.3312, 0.9977, 0.5934], ["N", 0.1644, 0.1656, 0.5929], ["N", 0.3303, 0.5026, 0.593], ["N", 0.5077, 0.8364, 0.5946], ["N", 0.4988, 0.3311, 0.591], ["N", 0.6672, 0.6672, 0.5917], ["N", 0.8396, 0.0046, 0.591], ["N", 0.6618, 0.1671, 0.5928], ["N", 0.8319, 0.4991, 0.594], ["N", 0.9953, 0.8325, 0.595], ["N", 0.0032, 0.3341, 0.5939], ["Ga", 0.1685, 0.6685, 0.55], ["Ga", 0.3336, 0.0003, 0.5511], ["Ga", 0.1659, 0.1657, 0.5513], ["Ga", 0.332, 0.4999, 0.5505], ["Ga", 0.5026, 0.8347, 0.5515], ["Ga", 0.4994, 0.3319, 0.5499], ["Ga", 0.6676, 0.6677, 0.5503], ["Ga", 0.8351, 0.9995, 0.5501], ["Ga", 0.6649, 0.1666, 0.5507], ["Ga", 0.8311, 0.5003, 0.5506], ["Ga", 0.999, 0.8343, 0.5521], ["Ga", 0.0012, 0.332, 0.5502], ["N", 0.0, 0.5, 0.5367], ["N", 0.1667, 0.8333, 0.5367], ["N", 0.0, 0.0, 0.5367], ["N", 0.1667, 0.3333, 0.5367], ["N", 0.3333, 0.6667, 0.5367], ["N", 0.3333, 0.1667, 0.5367], ["N", 0.5, 0.5, 0.5367], ["N", 0.6667, 0.8333, 0.5367], ["N", 0.5, 0.0, 0.5367], ["N", 0.6667, 0.3333, 0.5367], ["N", 0.8333, 0.6667, 0.5367], ["N", 0.8333, 0.1667, 0.5367], ["Ga", 0.0, 0.5, 0.4943], ["Ga", 0.1667, 0.8333, 0.4943], ["Ga", 0.0, 0.0, 0.4943], ["Ga", 0.1667, 0.3333, 0.4943], ["Ga", 0.3333, 0.6667, 0.4943], ["Ga", 0.3333, 0.1667, 0.4943], ["Ga", 0.5, 0.5, 0.4943], ["Ga", 0.6667, 0.8333, 0.4943], ["Ga", 0.5, 0.0, 0.4943], ["Ga", 0.6667, 0.3333, 0.4943], ["Ga", 0.8333, 0.6667, 0.4943], ["Ga", 0.8333, 0.1667, 0.4943], ["N", 0.1667, 0.6667, 0.4805], ["N", 0.3333, 1.0, 0.4805], ["N", 0.1667, 0.1667, 0.4805], ["N", 0.3333, 0.5, 0.4805], ["N", 0.5, 0.8333, 0.4805], ["N", 0.5, 0.3333, 0.4805], ["N", 0.6667, 0.6667, 0.4805], ["N", 0.8333, 1.0, 0.4805], ["N", 0.6667, 0.1667, 0.4805], ["N", 0.8333, 0.5, 0.4805], ["N", 0.0, 0.8333, 0.4805], ["N", 1.0, 0.3333, 0.4805], ["Ga", 0.1667, 0.6667, 0.4382], ["Ga", 0.3333, 1.0, 0.4382], ["Ga", 0.1667, 0.1667, 0.4382], ["Ga", 0.3333, 0.5, 0.4382], ["Ga", 0.5, 0.8333, 0.4382], ["Ga", 0.5, 0.3333, 0.4382], ["Ga", 0.6667, 0.6667, 0.4382], ["Ga", 0.8333, 1.0, 0.4382], ["Ga", 0.6667, 0.1667, 0.4382], ["Ga", 0.8333, 0.5, 0.4382], ["Ga", 0.0, 0.8333, 0.4382], ["Ga", 1.0, 0.3333, 0.4382], ["N", 0.0, 0.5, 0.4243], ["N", 0.1667, 0.8333, 0.4243], ["N", 0.0, 0.0, 0.4243], ["N", 0.1667, 0.3333, 0.4243], ["N", 0.3333, 0.6667, 0.4243], ["N", 0.3333, 0.1667, 0.4243], ["N", 0.5, 0.5, 0.4243], ["N", 0.6667, 0.8333, 0.4243], ["N", 0.5, 0.0, 0.4243], ["N", 0.6667, 0.3333, 0.4243], ["N", 0.8333, 0.6667, 0.4243], ["N", 0.8333, 0.1667, 0.4243], ["Ga", 0.0, 0.5, 0.382], ["Ga", 0.1667, 0.8333, 0.382], ["Ga", 0.0, 0.0, 0.382], ["Ga", 0.1667, 0.3333, 0.382], ["Ga", 0.3333, 0.6667, 0.382], ["Ga", 0.3333, 0.1667, 0.382], ["Ga", 0.5, 0.5, 0.382], ["Ga", 0.6667, 0.8333, 0.382], ["Ga", 0.5, 0.0, 0.382], ["Ga", 0.6667, 0.3333, 0.382], ["Ga", 0.8333, 0.6667, 0.382], ["Ga", 0.8333, 0.1667, 0.382], ["N", 0.1667, 0.6667, 0.3682], ["N", 0.3333, 1.0, 0.3682], ["N", 0.1667, 0.1667, 0.3682], ["N", 0.3333, 0.5, 0.3682], ["N", 0.5, 0.8333, 0.3682], ["N", 0.5, 0.3333, 0.3682], ["N", 0.6667, 0.6667, 0.3682], ["N", 0.8333, 1.0, 0.3682], ["N", 0.6667, 0.1667, 0.3682], ["N", 0.8333, 0.5, 0.3682], ["N", 0.0, 0.8333, 0.3682], ["N", 1.0, 0.3333, 0.3682], ["H", 0.3333, 1.0, 0.3461], ["H", 0.1667, 0.1667, 0.3461], ["H", 0.3333, 0.5, 0.3461], ["H", 0.5, 0.8333, 0.3461], ["H", 0.6667, 0.6667, 0.3461], ["H", 0.6667, 0.1667, 0.3461], ["H", 0.8333, 0.5, 0.3461], ["H", 0.0, 0.8333, 0.3461], ["H", 1.0, 0.3333, 0.3461], ["Ga", 0.9989, 0.5051, 0.0025], ["Ga", 0.1675, 0.8357, 0.0024], ["Ga", 0.9976, 0.0079, 0.9981], ["Ga", 0.162, 0.3342, 0.0003], ["Ga", 0.3278, 0.6619, 0.9991], ["Ga", 0.3297, 0.1643, 0.9996], ["Ga", 0.496, 0.497, 0.0046], ["Ga", 0.6666, 0.8272, 0.9985], ["Ga", 0.4944, 0.0003, 0.9978], ["Ga", 0.6619, 0.3288, 0.0026], ["Ga", 0.8289, 0.6636, 0.0042], ["Ga", 0.8277, 0.1659, 0.9993], ["N", 0.1668, 0.6685, 0.0149], ["N", 0.3336, 0.0011, 0.0152], ["N", 0.1656, 0.17, 0.0135], ["N", 0.3267, 0.4973, 0.0146], ["N", 0.4979, 0.8316, 0.0105], ["N", 0.4956, 0.3279, 0.0147], ["N", 0.6649, 0.6661, 0.0165], ["N", 0.8275, 0.9985, 0.013], ["N", 0.6615, 0.1609, 0.0136], ["N", 0.8288, 0.4972, 0.0162], ["N", 0.9969, 0.8371, 0.0123], ["N", 0.9955, 0.334, 0.0134], ["Ga", 0.1674, 0.6671, 0.0567], ["Ga", 0.3347, 0.0011, 0.0565], ["Ga", 0.1669, 0.1671, 0.0558], ["Ga", 0.3315, 0.4995, 0.0567], ["Ga", 0.4999, 0.8334, 0.0547], ["Ga", 0.4991, 0.3317, 0.0568], ["Ga", 0.6667, 0.6677, 0.0576], ["Ga", 0.8324, 0.9994, 0.0554], ["Ga", 0.6658, 0.1648, 0.056], ["Ga", 0.8327, 0.4993, 0.0576], ["Ga", 0.0002, 0.8351, 0.056], ["Ga", 0.9992, 0.3328, 0.0561], ["N", 0.0, 0.5, 0.07], ["N", 0.1667, 0.8333, 0.07], ["N", 0.0, 0.0, 0.07], ["N", 0.1667, 0.3333, 0.07], ["N", 0.3333, 0.6667, 0.07], ["N", 0.3333, 0.1667, 0.07], ["N", 0.5, 0.5, 0.07], ["N", 0.6667, 0.8333, 0.07], ["N", 0.5, 0.0, 0.07], ["N", 0.6667, 0.3333, 0.07], ["N", 0.8333, 0.6667, 0.07], ["N", 0.8333, 0.1667, 0.07], ["Ga", 0.0, 0.5, 0.1123], ["Ga", 0.1667, 0.8333, 0.1123], ["Ga", 0.0, 0.0, 0.1123], ["Ga", 0.1667, 0.3333, 0.1123], ["Ga", 0.3333, 0.6667, 0.1123], ["Ga", 0.3333, 0.1667, 0.1123], ["Ga", 0.5, 0.5, 0.1123], ["Ga", 0.6667, 0.8333, 0.1123], ["Ga", 0.5, 0.0, 0.1123], ["Ga", 0.6667, 0.3333, 0.1123], ["Ga", 0.8333, 0.6667, 0.1123], ["Ga", 0.8333, 0.1667, 0.1123], ["N", 0.1667, 0.6667, 0.1262], ["N", 0.3333, 1.0, 0.1262], ["N", 0.1667, 0.1667, 0.1262], ["N", 0.3333, 0.5, 0.1262], ["N", 0.5, 0.8333, 0.1262], ["N", 0.5, 0.3333, 0.1262], ["N", 0.6667, 0.6667, 0.1262], ["N", 0.8333, 1.0, 0.1262], ["N", 0.6667, 0.1667, 0.1262], ["N", 0.8333, 0.5, 0.1262], ["N", 0.0, 0.8333, 0.1262], ["N", 1.0, 0.3333, 0.1262], ["Ga", 0.1667, 0.6667, 0.1685], ["Ga", 0.3333, 1.0, 0.1685], ["Ga", 0.1667, 0.1667, 0.1685], ["Ga", 0.3333, 0.5, 0.1685], ["Ga", 0.5, 0.8333, 0.1685], ["Ga", 0.5, 0.3333, 0.1685], ["Ga", 0.6667, 0.6667, 0.1685], ["Ga", 0.8333, 1.0, 0.1685], ["Ga", 0.6667, 0.1667, 0.1685], ["Ga", 0.8333, 0.5, 0.1685], ["Ga", 0.0, 0.8333, 0.1685], ["Ga", 1.0, 0.3333, 0.1685], ["N", 0.0, 0.5, 0.1823], ["N", 0.1667, 0.8333, 0.1823], ["N", 0.0, 0.0, 0.1823], ["N", 0.1667, 0.3333, 0.1823], ["N", 0.3333, 0.6667, 0.1823], ["N", 0.3333, 0.1667, 0.1823], ["N", 0.5, 0.5, 0.1823], ["N", 0.6667, 0.8333, 0.1823], ["N", 0.5, 0.0, 0.1823], ["N", 0.6667, 0.3333, 0.1823], ["N", 0.8333, 0.6667, 0.1823], ["N", 0.8333, 0.1667, 0.1823], ["Ga", 0.0, 0.5, 0.2246], ["Ga", 0.1667, 0.8333, 0.2246], ["Ga", 0.0, 0.0, 0.2246], ["Ga", 0.1667, 0.3333, 0.2246], ["Ga", 0.3333, 0.6667, 0.2246], ["Ga", 0.3333, 0.1667, 0.2246], ["Ga", 0.5, 0.5, 0.2246], ["Ga", 0.6667, 0.8333, 0.2246], ["Ga", 0.5, 0.0, 0.2246], ["Ga", 0.6667, 0.3333, 0.2246], ["Ga", 0.8333, 0.6667, 0.2246], ["Ga", 0.8333, 0.1667, 0.2246], ["N", 0.1667, 0.6667, 0.2385], ["N", 0.3333, 1.0, 0.2385], ["N", 0.1667, 0.1667, 0.2385], ["N", 0.3333, 0.5, 0.2385], ["N", 0.5, 0.8333, 0.2385], ["N", 0.5, 0.3333, 0.2385], ["N", 0.6667, 0.6667, 0.2385], ["N", 0.8333, 1.0, 0.2385], ["N", 0.6667, 0.1667, 0.2385], ["N", 0.8333, 0.5, 0.2385], ["N", 0.0, 0.8333, 0.2385], ["N", 1.0, 0.3333, 0.2385], ["H", 0.3333, 1.0, 0.2605], ["H", 0.1667, 0.1667, 0.2605], ["H", 0.3333, 0.5, 0.2605], ["H", 0.5, 0.8333, 0.2605], ["H", 0.6667, 0.6667, 0.2605], ["H", 0.6667, 0.1667, 0.2605], ["H", 0.8333, 0.5, 0.2605], ["H", 0.0, 0.8333, 0.2605], ["H", 1.0, 0.3333, 0.2605], ["Ho", 0.0769, 0.7301, 0.925], ["Ho", 0.7055, 0.4545, 0.8801], ["O", 0.9434, 0.8585, 0.7963], ["O", 0.6734, 0.7784, 0.7975], ["O", 0.6352, 0.981, 0.9048], ["O", 0.1876, 0.334, 0.649], ["O", 0.0232, 0.4738, 0.859], ["O", 0.3838, 0.3518, 0.7404], ["O", 0.4771, 0.0243, 0.9574], ["O", 0.4311, 0.2146, 0.799], ["Si", 0.4808, 0.5459, 0.9019], ["Si", 0.3222, 0.0038, 0.9468], ["O", 0.4658, 0.4308, 0.8779], ["O", 0.0268, 0.9221, 0.8632], ["O", 0.6985, 0.0528, 0.7741], ["O", 0.9001, 0.8158, 0.6898], ["O", 0.5343, 0.7076, 0.8974], ["O", 0.143, 0.7203, 0.8819], ["O", 0.6284, 0.3293, 0.6471], ["Si", 0.5234, 0.2413, 0.8276], ["O", 0.4593, 0.969, 0.6483], ["Ho", 0.7634, 0.6284, 0.8073], ["O", 0.9735, 0.1921, 0.9109], ["O", 0.792, 0.6638, 0.8571], ["O", 0.5377, 0.8462, 0.855], ["O", 0.4859, 0.4756, 0.6414], ["Si", 0.8669, 0.4043, 0.7015], ["O", 0.962, 0.3648, 0.7257], ["O", 0.0007, 0.5734, 0.7045], ["Si", 0.5334, 0.9694, 0.7636], ["Si", 0.1515, 0.579, 0.879], ["O", 0.0711, 0.052, 0.6478], ["O", 0.1712, 0.8071, 0.6463], ["O", 0.2304, 0.9528, 0.8125], ["O", 0.8413, 0.1821, 0.9588], ["O", 0.2841, 0.6193, 0.9608], ["Ho", 0.403, 0.5565, 0.6778], ["O", 0.1151, 0.4496, 0.8087], ["O", 0.5379, 0.9618, 0.7299], ["Si", 0.9808, 0.1841, 0.9447], ["O", 0.4005, 0.9989, 0.7713], ["O", 0.1549, 0.6091, 0.7523], ["O", 0.4587, 0.8202, 0.7818], ["O", 0.7868, 0.8603, 0.6403], ["Si", 0.0266, 0.9266, 0.7656], ["O", 0.8394, 0.4757, 0.9174], ["O", 0.1342, 0.5283, 0.9136], ["Si", 0.2239, 0.495, 0.9377], ["O", 0.2292, 0.521, 0.705], ["O", 0.5873, 0.136, 0.8297], ["O", 0.6203, 0.6936, 0.6811], ["Si", 0.5098, 0.7074, 0.7889], ["O", 0.4238, 0.6344, 0.8189], ["O", 0.4693, 0.3741, 0.6888], ["O", 0.2894, 0.7754, 0.8327], ["O", 0.8421, 0.3232, 0.8218], ["Si", 0.9902, 0.4648, 0.8236], ["Ho", 0.8477, 0.0103, 0.8006], ["Ho", 0.0226, 0.1241, 0.8705], ["O", 0.5174, 0.2602, 0.9046], ["O", 0.6987, 0.3358, 0.9631], ["Ho", 0.0783, 0.8054, 0.7008], ["O", 0.2077, 0.2005, 0.6972], ["O", 0.3157, 0.1349, 0.9606], ["O", 0.6389, 0.3996, 0.8348], ["Si", 0.8219, 0.4826, 0.9511], ["O", 0.5739, 0.4876, 0.785], ["O", 0.5101, 0.5118, 0.9662], ["Si", 0.39, 0.7178, 0.8429], ["O", 0.0637, 0.8175, 0.7496], ["O", 0.9154, 0.7615, 0.9084], ["O", 0.7893, 0.119, 0.6409], ["O", 0.1247, 0.3448, 0.9569], ["O", 0.3584, 0.1947, 0.6458], ["O", 0.7445, 0.113, 0.6967], ["Si", 0.1095, 0.5237, 0.7231], ["Ho", 0.664, 0.1705, 0.9204], ["O", 0.9792, 0.5481, 0.9643], ["Si", 0.1236, 0.3079, 0.7993], ["Ho", 0.5311, 0.086, 0.696], ["Si", 0.493, 0.3424, 0.655], ["O", 0.7986, 0.6353, 0.6483], ["O", 0.6918, 0.7846, 0.9606], ["Si", 0.8532, 0.1894, 0.6708], ["O", 0.7903, 0.8862, 0.8799], ["O", 0.0783, 0.1986, 0.8266], ["Ho", 0.8746, 0.1315, 0.7352], ["O", 0.2767, 0.9529, 0.9139], ["O", 0.0053, 0.0698, 0.961], ["Si", 0.3604, 0.2563, 0.7124], ["O", 0.8997, 0.3557, 0.6701], ["O", 0.1966, 0.8583, 0.9632], ["O", 0.9986, 0.2195, 0.7765], ["O", 0.3009, 0.6022, 0.8685], ["Si", 0.7444, 0.196, 0.844], ["O", 0.1867, 0.0673, 0.7695], ["O", 0.9811, 0.1727, 0.6842], ["Si", 0.6305, 0.8647, 0.8839], ["Si", 0.1207, 0.1874, 0.6678], ["Si", 0.88, 0.8014, 0.8774], ["Si", 0.6507, 0.6285, 0.9513], ["Si", 0.3174, 0.8249, 0.6593], ["O", 0.3375, 0.6913, 0.6482], ["Si", 0.7727, 0.7501, 0.6665], ["O", 0.6256, 0.5674, 0.9183], ["O", 0.9259, 0.9778, 0.7512], ["O", 0.3033, 0.8466, 0.693], ["Si", 0.3125, 0.0645, 0.7868], ["O", 0.4026, 0.1783, 0.8542], ["O", 0.7376, 0.2584, 0.8759], ["Ho", 0.2335, 0.9279, 0.8583], ["O", 0.445, 0.597, 0.7628], ["O", 0.7094, 0.3348, 0.7099], ["O", 0.3851, 0.1294, 0.7169], ["O", 0.3392, 0.4746, 0.9207], ["Ho", 0.1916, 0.7469, 0.7864], ["O", 0.983, 0.5976, 0.8109], ["O", 0.2838, 0.3629, 0.7901], ["O", 0.2307, 0.1852, 0.8902], ["Si", 0.3928, 0.2554, 0.8845], ["O", 0.8038, 0.0888, 0.8443], ["O", 0.7872, 0.6099, 0.9626], ["Si", 0.4253, 0.442, 0.7699]]}, "structure_after_r2scan": {"lattice_angstrom": [[9.567, 5.524, 0.0], [-9.567, 5.524, 0.0], [0.0, 0.0, 46.25]], "sites_fractional": [["Ga", 0.0017, 0.5008, 0.6011], ["Ga", 0.1644, 0.8338, 0.6071], ["Ga", 0.9933, 0.9972, 0.6122], ["Ga", 0.1732, 0.3315, 0.6086], ["Ga", 0.3391, 0.6703, 0.607], ["Ga", 0.3317, 0.1662, 0.6067], ["Ga", 0.502, 0.5005, 0.6023], ["Ga", 0.6847, 0.8397, 0.6072], ["Ga", 0.5014, 0.0009, 0.6084], ["Ga", 0.6642, 0.3327, 0.6074], ["Ga", 0.8294, 0.6657, 0.6092], ["Ga", 0.8319, 0.1646, 0.6039], ["N", 0.1702, 0.6677, 0.5928], ["N", 0.3336, 0.9988, 0.5934], ["N", 0.1661, 0.1659, 0.593], ["N", 0.3319, 0.5023, 0.593], ["N", 0.5095, 0.8365, 0.5945], ["N", 0.5005, 0.3317, 0.5909], ["N", 0.6683, 0.6673, 0.5915], ["N", 0.8412, 0.0054, 0.5909], ["N", 0.6639, 0.1672, 0.593], ["N", 0.8336, 0.4991, 0.5936], ["N", 0.9981, 0.8331, 0.5949], ["N", 0.0048, 0.3346, 0.5939], ["Ga", 0.1685, 0.6684, 0.5501], ["Ga", 0.3337, 0.0006, 0.5512], ["Ga", 0.1659, 0.1657, 0.5515], ["Ga", 0.3321, 0.4998, 0.5507], ["Ga", 0.5028, 0.8346, 0.5516], ["Ga", 0.4995, 0.332, 0.5499], ["Ga", 0.6677, 0.6677, 0.5502], ["Ga", 0.8354, 0.9999, 0.5502], ["Ga", 0.665, 0.1665, 0.5508], ["Ga", 0.8314, 0.5003, 0.5507], ["Ga", 0.9993, 0.8346, 0.5522], ["Ga", 0.0013, 0.3322, 0.5505], ["N", 0.0, 0.5, 0.5367], ["N", 0.1667, 0.8333, 0.5367], ["N", 0.0, 0.0, 0.5367], ["N", 0.1667, 0.3333, 0.5367], ["N", 0.3333, 0.6667, 0.5367], ["N", 0.3333, 0.1667, 0.5367], ["N", 0.5, 0.5, 0.5367], ["N", 0.6667, 0.8333, 0.5367], ["N", 0.5, 0.0, 0.5367], ["N", 0.6667, 0.3333, 0.5367], ["N", 0.8333, 0.6667, 0.5367], ["N", 0.8333, 0.1667, 0.5367], ["Ga", 0.0, 0.5, 0.4943], ["Ga", 0.1667, 0.8333, 0.4943], ["Ga", 0.0, 0.0, 0.4943], ["Ga", 0.1667, 0.3333, 0.4943], ["Ga", 0.3333, 0.6667, 0.4943], ["Ga", 0.3333, 0.1667, 0.4943], ["Ga", 0.5, 0.5, 0.4943], ["Ga", 0.6667, 0.8333, 0.4943], ["Ga", 0.5, 0.0, 0.4943], ["Ga", 0.6667, 0.3333, 0.4943], ["Ga", 0.8333, 0.6667, 0.4943], ["Ga", 0.8333, 0.1667, 0.4943], ["N", 0.1667, 0.6667, 0.4805], ["N", 0.3333, 1.0, 0.4805], ["N", 0.1667, 0.1667, 0.4805], ["N", 0.3333, 0.5, 0.4805], ["N", 0.5, 0.8333, 0.4805], ["N", 0.5, 0.3333, 0.4805], ["N", 0.6667, 0.6667, 0.4805], ["N", 0.8333, 1.0, 0.4805], ["N", 0.6667, 0.1667, 0.4805], ["N", 0.8333, 0.5, 0.4805], ["N", 0.0, 0.8333, 0.4805], ["N", 1.0, 0.3333, 0.4805], ["Ga", 0.1667, 0.6667, 0.4382], ["Ga", 0.3333, 1.0, 0.4382], ["Ga", 0.1667, 0.1667, 0.4382], ["Ga", 0.3333, 0.5, 0.4382], ["Ga", 0.5, 0.8333, 0.4382], ["Ga", 0.5, 0.3333, 0.4382], ["Ga", 0.6667, 0.6667, 0.4382], ["Ga", 0.8333, 1.0, 0.4382], ["Ga", 0.6667, 0.1667, 0.4382], ["Ga", 0.8333, 0.5, 0.4382], ["Ga", 0.0, 0.8333, 0.4382], ["Ga", 1.0, 0.3333, 0.4382], ["N", 0.0, 0.5, 0.4243], ["N", 0.1667, 0.8333, 0.4243], ["N", 0.0, 0.0, 0.4243], ["N", 0.1667, 0.3333, 0.4243], ["N", 0.3333, 0.6667, 0.4243], ["N", 0.3333, 0.1667, 0.4243], ["N", 0.5, 0.5, 0.4243], ["N", 0.6667, 0.8333, 0.4243], ["N", 0.5, 0.0, 0.4243], ["N", 0.6667, 0.3333, 0.4243], ["N", 0.8333, 0.6667, 0.4243], ["N", 0.8333, 0.1667, 0.4243], ["Ga", 0.0, 0.5, 0.382], ["Ga", 0.1667, 0.8333, 0.382], ["Ga", 0.0, 0.0, 0.382], ["Ga", 0.1667, 0.3333, 0.382], ["Ga", 0.3333, 0.6667, 0.382], ["Ga", 0.3333, 0.1667, 0.382], ["Ga", 0.5, 0.5, 0.382], ["Ga", 0.6667, 0.8333, 0.382], ["Ga", 0.5, 0.0, 0.382], ["Ga", 0.6667, 0.3333, 0.382], ["Ga", 0.8333, 0.6667, 0.382], ["Ga", 0.8333, 0.1667, 0.382], ["N", 0.1667, 0.6667, 0.3682], ["N", 0.3333, 1.0, 0.3682], ["N", 0.1667, 0.1667, 0.3682], ["N", 0.3333, 0.5, 0.3682], ["N", 0.5, 0.8333, 0.3682], ["N", 0.5, 0.3333, 0.3682], ["N", 0.6667, 0.6667, 0.3682], ["N", 0.8333, 1.0, 0.3682], ["N", 0.6667, 0.1667, 0.3682], ["N", 0.8333, 0.5, 0.3682], ["N", 0.0, 0.8333, 0.3682], ["N", 1.0, 0.3333, 0.3682], ["H", 0.3333, 1.0, 0.3461], ["H", 0.1667, 0.1667, 0.3461], ["H", 0.3333, 0.5, 0.3461], ["H", 0.5, 0.8333, 0.3461], ["H", 0.6667, 0.6667, 0.3461], ["H", 0.6667, 0.1667, 0.3461], ["H", 0.8333, 0.5, 0.3461], ["H", 0.0, 0.8333, 0.3461], ["H", 1.0, 0.3333, 0.3461], ["Ga", 0.0005, 0.5054, 0.0021], ["Ga", 0.1689, 0.8358, 0.0017], ["Ga", 0.9986, 0.0082, 0.9976], ["Ga", 0.1633, 0.3345, 0.9998], ["Ga", 0.3291, 0.6623, 0.9987], ["Ga", 0.3306, 0.1641, 0.9988], ["Ga", 0.4973, 0.497, 0.004], ["Ga", 0.6679, 0.8274, 0.998], ["Ga", 0.4958, 0.0005, 0.9972], ["Ga", 0.6635, 0.3292, 0.0018], ["Ga", 0.8305, 0.6639, 0.0038], ["Ga", 0.8292, 0.1664, 0.9986], ["N", 0.1682, 0.6689, 0.0147], ["N", 0.3348, 0.0012, 0.0148], ["N", 0.1669, 0.1702, 0.0132], ["N", 0.3284, 0.4975, 0.0143], ["N", 0.4993, 0.8319, 0.0103], ["N", 0.4969, 0.3278, 0.0143], ["N", 0.6663, 0.6662, 0.0162], ["N", 0.8287, 0.999, 0.0127], ["N", 0.6631, 0.1616, 0.0133], ["N", 0.8303, 0.4977, 0.0159], ["N", 0.9983, 0.8376, 0.012], ["N", 0.997, 0.3342, 0.0132], ["Ga", 0.1675, 0.6672, 0.0565], ["Ga", 0.3348, 0.001, 0.0562], ["Ga", 0.1672, 0.1673, 0.0556], ["Ga", 0.3316, 0.4996, 0.0564], ["Ga", 0.5002, 0.8337, 0.0545], ["Ga", 0.4992, 0.3315, 0.0564], ["Ga", 0.6668, 0.6676, 0.0574], ["Ga", 0.8325, 0.9996, 0.0552], ["Ga", 0.666, 0.1649, 0.0557], ["Ga", 0.8328, 0.4993, 0.0574], ["Ga", 0.0004, 0.8353, 0.0557], ["Ga", 0.9994, 0.3329, 0.0559], ["N", 0.0, 0.5, 0.07], ["N", 0.1667, 0.8333, 0.07], ["N", 0.0, 0.0, 0.07], ["N", 0.1667, 0.3333, 0.07], ["N", 0.3333, 0.6667, 0.07], ["N", 0.3333, 0.1667, 0.07], ["N", 0.5, 0.5, 0.07], ["N", 0.6667, 0.8333, 0.07], ["N", 0.5, 0.0, 0.07], ["N", 0.6667, 0.3333, 0.07], ["N", 0.8333, 0.6667, 0.07], ["N", 0.8333, 0.1667, 0.07], ["Ga", 0.0, 0.5, 0.1123], ["Ga", 0.1667, 0.8333, 0.1123], ["Ga", 0.0, 0.0, 0.1123], ["Ga", 0.1667, 0.3333, 0.1123], ["Ga", 0.3333, 0.6667, 0.1123], ["Ga", 0.3333, 0.1667, 0.1123], ["Ga", 0.5, 0.5, 0.1123], ["Ga", 0.6667, 0.8333, 0.1123], ["Ga", 0.5, 0.0, 0.1123], ["Ga", 0.6667, 0.3333, 0.1123], ["Ga", 0.8333, 0.6667, 0.1123], ["Ga", 0.8333, 0.1667, 0.1123], ["N", 0.1667, 0.6667, 0.1262], ["N", 0.3333, 1.0, 0.1262], ["N", 0.1667, 0.1667, 0.1262], ["N", 0.3333, 0.5, 0.1262], ["N", 0.5, 0.8333, 0.1262], ["N", 0.5, 0.3333, 0.1262], ["N", 0.6667, 0.6667, 0.1262], ["N", 0.8333, 1.0, 0.1262], ["N", 0.6667, 0.1667, 0.1262], ["N", 0.8333, 0.5, 0.1262], ["N", 0.0, 0.8333, 0.1262], ["N", 1.0, 0.3333, 0.1262], ["Ga", 0.1667, 0.6667, 0.1685], ["Ga", 0.3333, 1.0, 0.1685], ["Ga", 0.1667, 0.1667, 0.1685], ["Ga", 0.3333, 0.5, 0.1685], ["Ga", 0.5, 0.8333, 0.1685], ["Ga", 0.5, 0.3333, 0.1685], ["Ga", 0.6667, 0.6667, 0.1685], ["Ga", 0.8333, 1.0, 0.1685], ["Ga", 0.6667, 0.1667, 0.1685], ["Ga", 0.8333, 0.5, 0.1685], ["Ga", 0.0, 0.8333, 0.1685], ["Ga", 1.0, 0.3333, 0.1685], ["N", 0.0, 0.5, 0.1823], ["N", 0.1667, 0.8333, 0.1823], ["N", 0.0, 0.0, 0.1823], ["N", 0.1667, 0.3333, 0.1823], ["N", 0.3333, 0.6667, 0.1823], ["N", 0.3333, 0.1667, 0.1823], ["N", 0.5, 0.5, 0.1823], ["N", 0.6667, 0.8333, 0.1823], ["N", 0.5, 0.0, 0.1823], ["N", 0.6667, 0.3333, 0.1823], ["N", 0.8333, 0.6667, 0.1823], ["N", 0.8333, 0.1667, 0.1823], ["Ga", 0.0, 0.5, 0.2246], ["Ga", 0.1667, 0.8333, 0.2246], ["Ga", 0.0, 0.0, 0.2246], ["Ga", 0.1667, 0.3333, 0.2246], ["Ga", 0.3333, 0.6667, 0.2246], ["Ga", 0.3333, 0.1667, 0.2246], ["Ga", 0.5, 0.5, 0.2246], ["Ga", 0.6667, 0.8333, 0.2246], ["Ga", 0.5, 0.0, 0.2246], ["Ga", 0.6667, 0.3333, 0.2246], ["Ga", 0.8333, 0.6667, 0.2246], ["Ga", 0.8333, 0.1667, 0.2246], ["N", 0.1667, 0.6667, 0.2385], ["N", 0.3333, 1.0, 0.2385], ["N", 0.1667, 0.1667, 0.2385], ["N", 0.3333, 0.5, 0.2385], ["N", 0.5, 0.8333, 0.2385], ["N", 0.5, 0.3333, 0.2385], ["N", 0.6667, 0.6667, 0.2385], ["N", 0.8333, 1.0, 0.2385], ["N", 0.6667, 0.1667, 0.2385], ["N", 0.8333, 0.5, 0.2385], ["N", 0.0, 0.8333, 0.2385], ["N", 1.0, 0.3333, 0.2385], ["H", 0.3333, 1.0, 0.2605], ["H", 0.1667, 0.1667, 0.2605], ["H", 0.3333, 0.5, 0.2605], ["H", 0.5, 0.8333, 0.2605], ["H", 0.6667, 0.6667, 0.2605], ["H", 0.6667, 0.1667, 0.2605], ["H", 0.8333, 0.5, 0.2605], ["H", 0.0, 0.8333, 0.2605], ["H", 1.0, 0.3333, 0.2605], ["Ho", 0.0817, 0.7285, 0.9245], ["Ho", 0.7082, 0.454, 0.8801], ["O", 0.9482, 0.8594, 0.7963], ["O", 0.6801, 0.7786, 0.798], ["O", 0.6404, 0.9827, 0.9044], ["O", 0.1921, 0.3364, 0.6489], ["O", 0.0294, 0.4731, 0.8588], ["O", 0.3964, 0.3517, 0.7412], ["O", 0.4797, 0.0242, 0.9569], ["O", 0.4366, 0.2148, 0.7996], ["Si", 0.4848, 0.5453, 0.9018], ["Si", 0.3248, 0.0031, 0.9462], ["O", 0.4711, 0.4301, 0.8778], ["O", 0.0314, 0.9219, 0.8628], ["O", 0.7069, 0.0507, 0.7734], ["O", 0.9124, 0.8134, 0.6885], ["O", 0.5384, 0.7073, 0.8976], ["O", 0.1468, 0.7199, 0.8816], ["O", 0.6325, 0.3294, 0.6467], ["Si", 0.5286, 0.2396, 0.8283], ["O", 0.4652, 0.9696, 0.6484], ["Ho", 0.77, 0.6315, 0.8077], ["O", 0.9787, 0.1938, 0.9104], ["O", 0.7985, 0.6637, 0.8573], ["O", 0.5456, 0.8453, 0.8549], ["O", 0.4903, 0.4775, 0.6414], ["Si", 0.8766, 0.4066, 0.7024], ["O", 0.9733, 0.3672, 0.7264], ["O", 0.0117, 0.5758, 0.705], ["Si", 0.54, 0.9691, 0.7637], ["Si", 0.1562, 0.579, 0.8789], ["O", 0.0779, 0.0567, 0.6479], ["O", 0.1778, 0.8072, 0.646], ["O", 0.2355, 0.9518, 0.8125], ["O", 0.8439, 0.1828, 0.9581], ["O", 0.2888, 0.6198, 0.9604], ["Ho", 0.4132, 0.5609, 0.6778], ["O", 0.1207, 0.4494, 0.8082], ["O", 0.54, 0.959, 0.7299], ["Si", 0.9836, 0.1846, 0.9442], ["O", 0.4099, 0.0016, 0.7717], ["O", 0.1668, 0.6135, 0.7527], ["O", 0.4656, 0.8198, 0.7816], ["O", 0.7977, 0.8603, 0.6391], ["Si", 0.0335, 0.927, 0.7659], ["O", 0.8454, 0.4798, 0.9169], ["O", 0.1379, 0.5276, 0.9134], ["Si", 0.2276, 0.4949, 0.9375], ["O", 0.2393, 0.5243, 0.705], ["O", 0.5945, 0.136, 0.8297], ["O", 0.6296, 0.7, 0.6802], ["Si", 0.5164, 0.7076, 0.7893], ["O", 0.4281, 0.6342, 0.8189], ["O", 0.478, 0.3788, 0.6889], ["O", 0.2964, 0.7774, 0.8328], ["O", 0.848, 0.3237, 0.8216], ["Si", 0.9965, 0.4647, 0.8234], ["Ho", 0.8535, 0.01, 0.8006], ["Ho", 0.0277, 0.1228, 0.8703], ["O", 0.5225, 0.2597, 0.9047], ["O", 0.7024, 0.337, 0.9623], ["Ho", 0.0873, 0.8045, 0.7022], ["O", 0.2184, 0.2086, 0.6974], ["O", 0.3175, 0.1341, 0.96], ["O", 0.6433, 0.3982, 0.8356], ["Si", 0.8263, 0.4841, 0.9506], ["O", 0.583, 0.4884, 0.7857], ["O", 0.5148, 0.5099, 0.9656], ["Si", 0.3961, 0.7188, 0.843], ["O", 0.071, 0.8172, 0.7501], ["O", 0.9238, 0.7641, 0.9086], ["O", 0.8015, 0.1225, 0.6415], ["O", 0.1277, 0.3449, 0.9566], ["O", 0.3632, 0.1985, 0.6458], ["O", 0.7522, 0.1156, 0.6975], ["Si", 0.1208, 0.5264, 0.7237], ["Ho", 0.6694, 0.1719, 0.9197], ["O", 0.9832, 0.5474, 0.9638], ["Si", 0.1308, 0.3078, 0.7999], ["Ho", 0.537, 0.0821, 0.6961], ["Si", 0.4991, 0.3447, 0.6552], ["O", 0.7993, 0.632, 0.6474], ["O", 0.6922, 0.784, 0.9602], ["Si", 0.8615, 0.1913, 0.6718], ["O", 0.7951, 0.8853, 0.88], ["O", 0.0874, 0.2012, 0.8275], ["Ho", 0.8827, 0.133, 0.7361], ["O", 0.2809, 0.9525, 0.9133], ["O", 0.006, 0.0687, 0.9604], ["Si", 0.3704, 0.2598, 0.7125], ["O", 0.9086, 0.3577, 0.6709], ["O", 0.1987, 0.8574, 0.9626], ["O", 0.0051, 0.2165, 0.7772], ["O", 0.3058, 0.6026, 0.8684], ["Si", 0.7516, 0.197, 0.8441], ["O", 0.1944, 0.067, 0.7694], ["O", 0.9888, 0.1738, 0.6852], ["Si", 0.6358, 0.8645, 0.8842], ["Si", 0.1281, 0.1911, 0.6682], ["Si", 0.886, 0.8019, 0.8776], ["Si", 0.6548, 0.6289, 0.9509], ["Si", 0.3231, 0.8249, 0.6593], ["O", 0.3444, 0.6916, 0.6482], ["Si", 0.782, 0.7506, 0.6661], ["O", 0.631, 0.5682, 0.9179], ["O", 0.9344, 0.9782, 0.7507], ["O", 0.3097, 0.8472, 0.6929], ["Si", 0.3196, 0.0646, 0.7872], ["O", 0.4071, 0.1748, 0.8547], ["O", 0.7431, 0.2597, 0.876], ["Ho", 0.2365, 0.9264, 0.858], ["O", 0.4551, 0.5971, 0.763], ["O", 0.7186, 0.3389, 0.7101], ["O", 0.3932, 0.1308, 0.7155], ["O", 0.3425, 0.4739, 0.9204], ["Ho", 0.1971, 0.7466, 0.7871], ["O", 0.9917, 0.599, 0.8106], ["O", 0.2902, 0.3628, 0.7899], ["O", 0.2346, 0.1856, 0.8899], ["Si", 0.3968, 0.2538, 0.8847], ["O", 0.8113, 0.0902, 0.844], ["O", 0.7918, 0.6114, 0.9622], ["Si", 0.4342, 0.442, 0.7707]]}, "definitions": "The barrier for holes is the channel's valence edge less the insulator's, and that for electrons is the insulator's conduction edge less the channel's. By our own rule, the glass's valence edge passes over one filled level for every 20 anions, which in oxides usually puts it 0.2 to 0.7 eV under the highest, and with nitrogen can put it further. Its conduction edge passes over up to as many empty levels that are spread over fewer than ten atoms.", "run_times": ["r²SCAN and HSE06 on the channel's crystal in our DFT code (4 atoms): 11 s on 16 vCPUs (Intel Xeon).", "melt, quench and vibrations of the glass with PET-MAD, 6 runs (114 atoms): 1,840 to 2,635 s each on 4 vCPUs (AMD EPYC).", "r²SCAN relaxation of the glass in our DFT code, 6 runs (114 atoms): 258 to 457 s each on 16 vCPUs (Intel Xeon).", "levels of the glass in our DFT code, once with HSE06 and twice with dielectric-dependent PBE0, 6 runs (114 atoms): 359 to 662 s each on 16 vCPUs (Intel Xeon).", "melt and quench of the insulator on the channel with PET-MAD, 10 runs (291 atoms): 705 to 2,566 s each on 16 vCPUs (AMD EPYC, Intel Xeon).", "r²SCAN relaxation of the stack in our DFT code, 10 runs (381 atoms): 443 to 1,013 s each on 16 vCPUs (Intel Xeon)."]}